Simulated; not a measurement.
{"formula": "Sn3WO6", "space_group": "C2/c", "property": "dielectric response", "method": {"name": "r²SCAN perturbation theory for the field, and r²SCAN+rVV10 finite displacements for the vibrations, at 0 K", "program": "dft", "known_error": "In our tests against measurements, in r²SCAN, electronic permittivities over 5, in transition metals' compounds, were typically 16% too high (12 crystals), and static ones from 20 to 40 were 16% off (20, mostly measured at room temperature)."}, "notes": ["The indices and the reflectance, at normal incidence, hold well below the gap and above the vibrations, and the polarisability is by Clausius and Mossotti's relation. A single permittivity is a mean over directions, and the single index and the reflectance follow from the mean electronic permittivity. The principal indices are listed lowest first, and the birefringence is their spread.", "Tensors have x along a and y in the plane of a and b, and a Born tensor is that of the atom at its site's listed position, with a row for each direction of the field. An element's sites are numbered in the structure's order.", "The listed frequencies are harmonic, at Γ and transverse, with each degenerate set given once. Stability away from Γ wasn't calculated.", "The values leave out spin–orbit coupling.", "The remaining notes are on the crystal's structure and ground state.", "The gap in r²SCAN+rVV10 is typically 20 to 30% too narrow, by our tests."], "structure": {"cell": {"a": 12.684, "b": 8.04, "c": 13.693, "beta": 111.49}, "sites": [["Sn", "8f", 0.0733, 0.1262, 0.1171], ["Sn", "8f", 0.1624, 0.4364, 0.3721], ["Sn", "8f", 0.1668, 0.1494, 0.8844], ["W", "8f", 0.0792, 0.3689, 0.5913], ["O", "8f", 0.0441, 0.1453, 0.5432], ["O", "8f", 0.0455, 0.4004, 0.0796], ["O", "8f", 0.0634, 0.3568, 0.8799], ["O", "8f", 0.1707, 0.3417, 0.722], ["O", "8f", 0.1869, 0.3926, 0.5307], ["O", "8f", 0.2101, 0.1407, 0.0596]], "relaxed_in": "r²SCAN+rVV10", "starting_structure": "a calculated one from the Materials Project"}, "values": {"static_permittivity": 28.0, "electronic_permittivity": 5.68, "ionic_permittivity": 22.3, "refractive_index": 2.38, "principal_refractive_indices": [2.297, 2.403, 2.445], "birefringence": 0.147, "reflectance_below_the_gap": 0.167, "electronic_polarisability_Å3_per_formula_unit": 23.6, "static_permittivity_tensor": [[20.1, 0, -0.3], [0, 49.1, 0], [-0.3, 0, 14.8]], "electronic_permittivity_tensor": [[5.69, 0, -0.18], [0, 5.98, 0], [-0.18, 0, 5.36]], "born_charges_e": [{"site": "Sn1", "mean": 3.37, "tensor": [[2.86, 0.09, -0.38], [-0.13, 4.27, -0.27], [-0.09, -0.07, 2.98]]}, {"site": "Sn2", "mean": 2.94, "tensor": [[2.56, 0.04, -0.47], [-0.12, 2.96, -0.13], [-0.43, -0.15, 3.32]]}, {"site": "Sn3", "mean": 3.07, "tensor": [[2.54, -0.68, 0.66], [-0.53, 3.44, -0.2], [-0.04, -0.07, 3.22]]}, {"site": "W", "mean": 6.87, "tensor": [[7.45, 0.39, -1.07], [0.4, 7.2, -0.48], [-0.62, -0.05, 5.98]]}, {"site": "O1", "mean": -2.93, "tensor": [[-1.39, -0.28, -0.43], [-0.36, -4.96, -0.66], [-0.23, -0.66, -2.45]]}, {"site": "O2", "mean": -2.85, "tensor": [[-1.5, -0.1, -0.04], [-0.41, -5.2, -0.09], [-0.25, -0.16, -1.84]]}, {"site": "O3", "mean": -2.63, "tensor": [[-4.16, 0.4, 0.54], [0.42, -2.71, 0], [0.64, -0.02, -1.02]]}, {"site": "O4", "mean": -2.36, "tensor": [[-1.37, 0.1, -0.26], [0.12, -1.2, 0.58], [-0.55, 0.36, -4.51]]}, {"site": "O5", "mean": -2.73, "tensor": [[-3.76, -0.6, 1.51], [-0.73, -1.51, 0.5], [1.37, -0.01, -2.93]]}, {"site": "O6", "mean": -2.76, "tensor": [[-3.23, -0.12, -0.05], [-0.02, -2.29, 0.27], [0.19, -0.06, -2.77]]}], "infrared_active_frequencies_cm-1": [21, 26, 45, 45, 56, 64, 71, 80, 81, 87, 88, 99, 105, 113, 118, 135, 141, 150, 151, 173, 177, 191, 194, 204, 211, 219, 225, 268, 288, 296, 302, 311, 319, 325, 328, 347, 348, 383, 396, 399, 402, 427, 447, 448, 454, 508, 510, 552, 567, 595, 599, 653, 655, 763, 785, 884, 884], "permittivity_that_each_adds": [0.24, 0.29, 0.45, 4.57, 1.51, 0.23, 0.16, 0.8, 0.98, 0.26, 1.05, 0.05, 0.29, 1.89, 0.92, 0.93, 0.4, 0.31, 0.23, 0.12, 0.02, 0.0, 0.11, 0.02, 0.19, 0.06, 0.44, 0.44, 0.38, 0.5, 0.09, 0.04, 0.08, 0.03, 0.52, 0.51, 0.0, 0.35, 0.25, 0.0, 0.16, 0.28, 0.0, 0.26, 0.55, 0.04, 0.44, 0.1, 0.11, 0.01, 0.14, 0.03, 0.24, 0.16, 0.01, 0.0, 0.05], "other_optical_frequencies_cm-1": [43, 47, 60, 64, 74, 74, 81, 83, 91, 96, 101, 103, 106, 115, 126, 126, 138, 148, 160, 166, 168, 171, 186, 187, 195, 208, 218, 222, 239, 251, 261, 270, 276, 292, 333, 334, 346, 352, 368, 368, 379, 381, 406, 406, 442, 442, 455, 458, 523, 523, 576, 579, 616, 617, 670, 676, 752, 791, 893, 906], "highest_polar_longitudinal_frequency_cm-1": 905}, "ground_state": {"method": "r²SCAN+rVV10", "program": "dft", "energy_above_hull_meV_per_atom": 35, "magnetic_order": "none"}, "notes_on_the_results": {"notes": ["Light that passes straight through the layers has indices of 2.385 and 2.445, which differ by 0.060.", "For a field straight across the layers the static permittivity is 14.8. Of the 22.3 that the ions add to the mean permittivity, 4.57 comes from the vibration at 45 cm⁻¹ (kinetic energy 76% Sn, 13% O and 11% W) and 1.89 from that at 113 cm⁻¹ (61% Sn, 22% O and 16% W). The lowest vibration that adds 0.1 or more is at 21 cm⁻¹ (60% Sn, 26% W and 14% O), and adds 0.24. The polar vibrations' mean frequency, weighted by what each adds and taken over inverse squares, is 68 cm⁻¹.", "The lowest optical vibration's kinetic energy is 60% Sn, 26% W and 14% O, and the highest one's 95% O.", "The structure's symmetry forbids piezoelectricity."]}, "run_times": {"this_property": ["r²SCAN+rVV10 finite-difference Γ-point phonons with their ground state (40 atoms, 30 k-points): 22 min on 16 vCPUs (AMD EPYC).", "r²SCAN DFPT permittivity and Born charges with their ground state (40 atoms, 30 k-points, further k-points of its own for the field's response): 68 s on 16 vCPUs (AMD EPYC).", "Together these used 6.1 vCPU-hours."]}}